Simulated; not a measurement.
{"formula": "C15H10CsNO5", "space_group": "P2_1", "property": "spin–orbit splittings at the band edges", "method": {"name": "r²SCAN with spin–orbit coupling", "program": "dft", "known_error": "In our tests on 11 semiconductors with no atom heavier than tellurium, r²SCAN's split-off energies were typically 5% under the measured ones (in Carrier and Wei, arXiv:cond-mat/0403409), while its gaps are usually too narrow, and its spin splittings have had only one test against measurement (Sakano et al., arXiv:1205.3005)."}, "notes": ["The bands, and so the gap, were made self-consistent with spin–orbit coupling, with no atom moved.", "Coordinates of k are in the reciprocal axes of the conventional cell.", "The remaining notes are on the crystal's structure and ground state.", "The gap in r²SCAN+rVV10 is typically 20 to 30% too narrow, by our tests."], "structure": {"cell": {"a": 9.258, "b": 6.525, "c": 11.191, "beta": 100.78}, "sites": [["Cs", "2a", 0.0858, -0.0013, 0.1208], ["C", "2a", 0.0773, 0.5075, 0.3169], ["C", "2a", 0.0812, 0.5043, 0.4429], ["C", "2a", 0.2063, 0.5053, 0.2721], ["C", "2a", 0.2156, 0.4917, 0.6554], ["C", "2a", 0.214, 0.5004, 0.5237], ["C", "2a", 0.2684, 0.3025, 0.8998], ["C", "2a", 0.3431, 0.6845, 0.928], ["C", "2a", 0.3439, 0.5039, 0.3521], ["C", "2a", 0.3469, 0.5023, 0.4795], ["C", "2a", 0.3604, 0.4815, 0.8651], ["C", "2a", 0.3873, 0.0023, 0.4829], ["C", "2a", 0.3895, 0.0048, 0.6086], ["C", "2a", 0.4828, 0.5018, 0.561], ["C", "2a", 0.4866, 0.5002, 0.6925], ["C", "2a", 0.4788, 0.506, 0.3105], ["O", "2a", 0.1027, 0.4786, 0.6965], ["O", "2a", 0.2085, 0.3273, 0.99], ["O", "2a", 0.2022, 0.7744, 0.8986], ["O", "2a", 0.2696, 0.141, 0.8382], ["O", "2a", 0.3974, 0, 0.2338], ["N", "2a", 0.3526, 0.4972, 0.7328], ["H", "2a", 0.0197, 0.0043, 0.5211], ["H", "2a", 0.0283, 0.0125, 0.7441], ["H", "2a", 0.2053, 0.5018, 0.1746], ["H", "2a", 0.2193, 0.9201, 0.8776], ["H", "2a", 0.2881, 0.0099, 0.6437], ["H", "2a", 0.2838, 0.0019, 0.4188], ["H", "2a", 0.3713, 0.6527, 0.026], ["H", "2a", 0.4261, 0.7908, 0.9058], ["H", "2a", 0.4743, 0.4364, 0.8997], ["H", "2a", 0.4782, 0.5114, 0.2136]], "relaxed_in": "r²SCAN+rVV10", "starting_structure": "a measured one from the Crystallography Open Database"}, "values": {"r²SCAN_gap_without_the_coupling_eV": 2.26, "r²SCAN_gap_with_the_coupling_eV": 2.26, "valence_top_at": "zone-boundary point k = (0, 0, 0.5)", "conduction_bottom_at": "zone-boundary point k = (0, 0, 0.5)", "valence_spin_splitting_meV": 1, "valence_spin_splitting_coefficient_α_eV_Å": "under 0.05", "conduction_spin_splitting_meV": 0, "conduction_spin_splitting_coefficient_α_eV_Å": "under 0.05"}, "ground_state": {"method": "r²SCAN+rVV10", "program": "dft", "energy_above_hull_meV_per_atom": 180, "magnetic_order": "none"}, "notes_on_the_results": {"notes": ["Without the coupling, neither edge is a threefold level that lies clear of the other bands, so no split-off energy is given.", "Spins at the valence edge: the band's two branches lie within 1 meV of each other. Near the zone-boundary point k = (0, 0, 0.5) they have no splitting that is linear in k, or one with a coefficient under 0.05 eV Å. The fit gives about 0.015, which is too small to be resolved here.", "Spins at the conduction edge: the band's two branches lie within 1 meV of each other. Near the zone-boundary point k = (0, 0, 0.5) they have no splitting that is linear in k, or one with a coefficient under 0.05 eV Å."]}, "run_times": {"this_property": ["r²SCAN single point, 2 runs (64 atoms): 14 s (18 k-points) and 26 s (60 k-points) on 16 vCPUs (AMD EPYC).", "r²SCAN single point with band energies, 2 runs (64 atoms, 18 k-points): 25 s (bands at 17 k-points) and 33 s (bands at 45 k-points) on 16 vCPUs (AMD EPYC).", "r²SCAN+SOC single point with band energies (64 atoms, 18 k-points, with a search for the band edges over many further k-points): 3.3 min on 16 vCPUs (AMD EPYC).", "Together these used 79 vCPU-minutes."]}}